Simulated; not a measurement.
{"what": "The passage of one Ir atom through graphene with a single C vacancy, at 4% biaxial tension.", "series": ["Metals through graphene with a single C vacancy, at 4% biaxial tension (the metal changes)", "Ir through graphene with a single C vacancy, under biaxial tension (the strain changes)"], "method": "Plane-wave PAW DFT in our DFT code, with a smooth cutoff about 570 eV, Gaussian smearing of 0.05 eV, a dipole correction and a search for lower electronic states at each minimum and top. Structures, and every value that names no other method, are from r²SCAN+rVV10 on a shifted 2×2 k-mesh, at its own lattice constant. The values of HSE06+rVV10, rev-vdW-DF2, RPBE are single points at those structures, and not their own minima or saddles. HSE06's rVV10 has our DFT code's own fitted damping. RPBE has no dispersion. Each value under energies includes the change that r²SCAN+rVV10 gave on a shifted 4×4 k-mesh. The periodic cell is neutral, with one guest, and the sheet free-standing, with no substrate, metal film or field. Energies are static, with no zero-point or thermal terms, and with collinear spin and no spin–orbit coupling.", "search": "The learned potential PET-MAD-S 1.6 proposed the structures: it dropped the atom on up to ten spots of each face (or of one, where they're alike) and put it at 16 random places in the sheet, all within 2.3 Å of the defect's middle, and relaxed 9 ways through, of which 1 had its minima relaxed in DFT. The minima and tops given here were then relaxed in r²SCAN+rVV10, with every atom free and the cell fixed, the tops by a climbing elastic band. The atom was also dropped into the widest channel in r²SCAN+rVV10 itself. The path is the lowest over all those hops, which may be joined through copies by symmetry. Hops that looked far lower than the highest weren't climbed. No path was tried on which the atom stays behind in place of one of the sheet's, so a lower route may exist.", "lab_check": "The barriers are unchecked, as we found no measured one for a metal's passage through a known opening. Against related measurements, mostly on supported sheets or bulk crystals, r²SCAN+rVV10 missed two of our marks. Taking a top under the free atom's energy plus 0.3 eV as passable, it gave 4 of 5 reported outcomes (3 of them inferred with DFT's help), but not the only one that was blocked, Au at bilayer silica. For K on graphene it gave a binding 46% (0.46 eV) stronger, and a height just over 7% lower, than those on graphite, against marks of 25% and 7%. It met our marks on 6 bond lengths in graphene's holes (1.2% off on average; 4 are EXAFS fits of N-doped carbon powders) and on adatoms' sites and magnetism (5 of 6 right, but not Co's site).", "known_errors": "The search can miss a lower path or minimum. A second one, with other random starts and twice the effort, moved 5 of 58 random cases' barriers by over 0.1 eV: one down by 0.4 eV (53%), and four up by 8 to 14%. Another learned potential led DFT to a barrier over 0.1 eV lower in 2 of 27 (by 4 to 5%), and to such a deeper minimum in 1 of 28 (by 7% of its binding). Cells about twice as large moved 10 barriers by 0.05 eV on average (1.5% of their mean, but 45% of the smallest), and their binding energies by up to 7%, though the cases that depend most on the k-mesh weren't among them. In 4 cases VASP, on the same structures, differed by up to 0.02 eV in the barrier (at most 8%) and up to 0.13 eV in the binding energy (29% of that one).", "definitions": "A minimum counts if the guest has pulled none of the sheet's atoms from its place and lies within 3.1 Å of the defect's axis, or else only where no other was found. A landing is the lowest such one that an atom dropped from that side relaxed into, which can lie within the sheet, or at which the proposed paths stopped at over 0.5 Å from the middle on that side, if the way from there has the same top. A barrier is the path's top over that landing, so it leaves out the energy to get away again afterwards. The binding energy is the free atom's and the empty sheet's, less that of the deepest minimum that counts, which needn't lie on the path. A height is over the sheet's middle plane, as that lies about the atom. The solid metal is fcc Ir.", "empty_sheet": {"cell": "C71", "unstrained_lattice_constant_A": 2.455, "faces_are_alike": true, "widest_straight_channel_radius_to_the_nuclei_A": 1.65, "buckling_A": 0.0, "cell_moment_muB": {"r²SCAN+rVV10": 2.0, "HSE06+rVV10": 2.0, "rev-vdW-DF2": 2.0, "RPBE": 2.0}, "work_function_of_the_upper_face_eV": 4.65, "about": "This is the lowest form that was found from starts near the plain cut. One whose atoms have hopped to other sites could be lower.", "largest_move_as_the_opening_relaxed_A": 0.21}, "free_atom_moment_muB": {"r²SCAN+rVV10": 3.0, "HSE06+rVV10": 3.0, "rev-vdW-DF2": 3.0, "RPBE": 3.0}, "outcome": "In r²SCAN+rVV10 the opening holds the atom 8.7 eV more tightly than the perfect sheet does, so getting away costs more than passing.", "energies": {"barrier_from_above_eV": {"r²SCAN+rVV10": 1.64, "HSE06+rVV10": 1.74, "rev-vdW-DF2": 1.65, "RPBE": 1.89}, "binding_energy_eV": {"r²SCAN+rVV10": 10.23, "HSE06+rVV10": 10.35, "rev-vdW-DF2": 10.53, "RPBE": 9.44}, "top_over_the_free_atom_eV": {"r²SCAN+rVV10": -8.59, "HSE06+rVV10": -8.6, "rev-vdW-DF2": -8.88, "RPBE": -7.55}, "deepest_minimum_over_the_solid_metal_eV": {"r²SCAN+rVV10": -2.64}, "top_over_the_solid_metal_eV": {"r²SCAN+rVV10": -1.01}, "deepest_minimum_over_an_adatom_on_the_perfect_sheet_eV": {"r²SCAN+rVV10": -8.67, "HSE06+rVV10": -8.8, "rev-vdW-DF2": -8.7, "RPBE": -8.49}, "top_over_an_adatom_on_the_perfect_sheet_eV": {"r²SCAN+rVV10": -7.03, "HSE06+rVV10": -7.06, "rev-vdW-DF2": -7.05, "RPBE": -6.59}}, "agreement": {"barrier_from_above": "The 4 functionals span 0.25 eV (15% of r²SCAN+rVV10's value), and agree on the sign.", "binding_energy": "The 4 functionals span 1.09 eV (11% of r²SCAN+rVV10's value), and agree on the sign.", "top_over_the_free_atom": "The 4 functionals span 1.33 eV (15% of r²SCAN+rVV10's value), and agree on the sign."}, "rates": {"about": "log₁₀ of the passages a second of an atom at the upper landing, by Arrhenius's law with an assumed, and not calculated, attempt frequency of 10¹³ per second. It leaves out getting away on the far side, and the atom's leaving by easier ways.", "at_100_C": {"r²SCAN+rVV10": -9.1, "HSE06+rVV10": -10.5, "rev-vdW-DF2": -9.3, "RPBE": -12.5, "spread_in_decades": 3.4}, "at_400_C": {"r²SCAN+rVV10": 0.7, "HSE06+rVV10": 0.0, "rev-vdW-DF2": 0.6, "RPBE": -1.2, "spread_in_decades": 1.9}}, "landing_from_above": {"height_A": 0.98, "nearest_neighbours_A": {"C": [1.89, 1.89, 1.89]}, "guest_hirshfeld_moment_muB": 0.38, "guest_bader_charge_e": 0.49, "largest_move_of_a_sheet_atom_A": 0.26, "cell_moment_muB": {"r²SCAN+rVV10": 1.0, "HSE06+rVV10": 1.0, "rev-vdW-DF2": 1.0, "RPBE": 1.0}, "work_function_of_the_upper_face_eV": 4.36}, "top_of_the_path": {"height_A": -0.0, "nearest_neighbours_A": {"C": [1.8, 1.81, 1.81]}, "guest_hirshfeld_moment_muB": 0.0, "guest_bader_charge_e": 0.42, "largest_move_of_a_sheet_atom_A": 0.17, "cell_moment_muB": {"r²SCAN+rVV10": 0.0, "HSE06+rVV10": 0.0, "rev-vdW-DF2": 0.0, "RPBE": 0.0}, "work_function_of_the_upper_face_eV": 4.92, "energy_of_bending_the_sheet_alone_eV": 0.7}, "path": {"about": "From above to below, in r²SCAN+rVV10, without the finer mesh. Energies count from the landing from above, and the images' include the smearing's entropy.", "steps": [{"minimum_eV": 0.0, "height_A": 0.98, "nearest_neighbours_A": {"C": [1.89, 1.89, 1.89]}}, {"hop": "climbed", "top_eV": 1.64, "images_height_A": [0.98, 0.76, -0.0, -0.76, -0.98], "images_eV": [0.0, 0.24, 1.64, 0.24, 0.0], "images_cell_moment_muB": [1.0, 1.0, 0.0, 1.0, 1.0]}, {"minimum_eV": 0.0, "height_A": -0.98, "nearest_neighbours_A": {"C": [1.89, 1.89, 1.89]}}], "crosses_this_far_from_the_axis_A": 0.0}, "structures": {"about": "Cartesian positions in Å, from r²SCAN+rVV10, of the guest and of 24 of the sheet's atoms about its way.", "cell": [[15.318, 0.0, 0.0], [-7.659, 13.265, 0.0], [0.0, 0.0, 14.0]], "empty": ["C 1.42 -0.82 0.00", "C -1.27 2.25 0.00", "C 0.03 1.68 0.00", "C -1.28 3.72 0.00", "C 1.29 -2.23 0.00", "C 2.57 -2.97 0.00", "C 2.57 0.00 0.00", "C 3.85 -0.74 0.00", "C 1.30 2.27 0.00", "C 2.57 1.50 0.00", "C 0.00 4.45 0.00", "C 1.30 3.74 0.00", "C 3.84 -2.22 0.00", "C 3.83 2.22 0.00", "C -3.86 -0.76 0.00", "C -3.85 -2.23 0.00", "C -2.59 -2.99 0.00", "C -2.58 -0.03 0.00", "C -1.44 -0.87 0.00", "C -3.82 2.20 0.00", "C -2.55 1.47 0.00", "C 0.00 -4.43 0.00", "C -1.32 -2.26 0.00", "C -0.01 -2.98 0.00"], "landing_from_above": ["Ir 0.00 0.00 1.12", "C 1.46 -0.84 0.26", "C -1.30 2.29 0.10", "C 0.00 1.68 0.26", "C -1.29 3.74 0.01", "C 1.33 -2.27 0.09", "C 2.59 -2.99 0.00", "C 2.63 -0.02 0.10", "C 3.88 -0.75 0.01", "C 1.30 2.29 0.10", "C 2.58 1.49 0.08", "C 0.00 4.46 0.00", "C 1.29 3.74 0.01", "C 3.86 -2.23 -0.01", "C 3.84 2.22 0.01", "C -3.88 -0.75 0.00", "C -3.86 -2.23 -0.01", "C -2.59 -2.99 0.00", "C -2.63 -0.02 0.10", "C -1.46 -0.84 0.26", "C -3.84 2.22 0.01", "C -2.58 1.49 0.08", "C 0.00 -4.43 0.00", "C -1.33 -2.27 0.09", "C 0.00 -2.98 0.07"], "top_of_the_path": ["Ir 0.00 0.00 0.00", "C 1.57 -0.90 0.00", "C -1.32 2.33 0.00", "C 0.00 1.81 0.00", "C -1.31 3.77 0.00", "C 1.36 -2.32 0.00", "C 2.61 -3.02 0.00", "C 2.69 -0.02 0.00", "C 3.92 -0.75 0.00", "C 1.33 2.34 0.00", "C 2.60 1.50 0.00", "C 0.00 4.48 0.00", "C 1.31 3.77 0.00", "C 3.88 -2.24 0.00", "C 3.85 2.22 0.00", "C -3.92 -0.75 0.00", "C -3.88 -2.24 0.00", "C -2.61 -3.02 0.00", "C -2.68 -0.02 0.00", "C -1.56 -0.90 0.00", "C -3.85 2.22 0.00", "C -2.59 1.50 0.00", "C 0.00 -4.44 0.00", "C -1.36 -2.32 0.00", "C 0.00 -3.00 0.00"]}, "run_times": ["relaxation with r²SCAN+rVV10 in our DFT code (2 atoms): 4 s on 8 vCPUs (AMD EPYC).", "starting structures, relaxed by the learned potential PET-MAD-S 1.6 (71 atoms): 55 s on 4 vCPUs (AMD EPYC).", "r²SCAN+rVV10 relaxations in our DFT code, with searches for lower electronic states, 17 runs (71 to 72 atoms): 135 to 329 s each on 16 vCPUs (AMD EPYC, Intel Xeon).", "a search for resting places and paths, by the learned potential PET-MAD-S 1.6 (72 atoms): 267 s on 8 vCPUs (AMD EPYC).", "r²SCAN+rVV10 climbing elastic band in our DFT code, with a search for lower electronic states at its top (72 atoms): 763 s on 16 vCPUs (AMD EPYC).", "single points in our DFT code, with searches for lower electronic states, by r²SCAN+rVV10, rev-vdW-DF2, RPBE, 4 runs (1 to 72 atoms): 139 to 1,250 s each on 16 vCPUs (AMD EPYC, Intel Xeon).", "HSE06+rVV10 single point in our DFT code, started from r²SCAN+rVV10's, with searches for lower electronic states, 4 runs (1 to 72 atoms): 30 to 43 s each on one H200.", "single points in our DFT code, with searches for lower electronic states, by r²SCAN+rVV10 (71 atoms): 118 s on 16 vCPUs (AMD EPYC).", "r²SCAN+rVV10 relaxation of the solid metal in our DFT code (1 atoms): 9 s on 8 vCPUs (AMD EPYC)."]}